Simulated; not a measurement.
{"formula": "CsKNpO4", "space_group": "I4mm", "property": "relaxed structure and formation energy", "method": {"name": "r²SCAN", "program": "dft", "known_error": "On compounds of Pa to Cm in our tests, with or without rVV10, it missed over 50 measured formation enthalpies by 0.07 to 0.08 eV per atom and 147 volumes by 2.2% on average."}, "notes": ["A learned potential took the relaxation's first steps, and DFT finished it. No distortion of lower symmetry was looked for, except any that an order of spins or orbitals brings, so the crystal may be unstable against one.", "The values with spin–orbit coupling rest on a further run, with no atom moved and the spins started along c. All the others leave it out. With Pa to Cm we haven't tested the coupling's effect on the formation energy against measurement, and it can differ much between functionals and between programs.", "The hull is built from a list of measured and predicted phases of these elements, in the same method. Most of those were relaxed by a learned potential and then loosely by DFT, which in a few left the potential's cell as it was.", "In our tests the cohesive energies of Th to Cm missed by up to 1 eV per atom.", "A label such as O1 counts that element's sites, in the structure's order.", "The formation energy is relative to bcc Cs, bcc K, α-Np and O₂ molecules.", "Our list of phases has no other structure of this formula, so none was compared.", "A partly filled 5f shell has several states in r²SCAN, and a calculation can end in one that is up to 0.1 eV per atom above the lowest, with another gap and another ranking of the magnetic orders.", "The moments on neptunium are the spins alone, without the orbital moment, which opposes the spin and is usually as large or larger. The real moments on neptunium, and their order, may be quite different, or they may vanish.", "Neptunium has no stable isotope, so this crystal is radioactive.", "Its gap is called direct or indirect in the zone of the magnetic cell, which is twice as large as the crystal's primitive cell and folds its bands. r²SCAN puts the filled 5f levels of neptunium too high and the empty ones too low, so the real gap may be much wider than r²SCAN's, as it was by 1.5 to 2 eV in our tests of three dioxides.", "With spin–orbit coupling a gap in r²SCAN is usually too narrow, so it needn't be nearer the real one than the gap without.", "r²SCAN can choose the wrong magnetic order, or give one to a crystal that really has none."], "structure": {"cell": {"a": 4.34, "c": 14.511}, "sites": [["Cs", "2a", 0, 0, 0], ["K", "2a", 0, 0, 0.2939], ["Np", "2a", 0, 0, 0.6626], ["O", "2a", 0, 0, 0.5318], ["O", "2a", 0, 0, 0.7936], ["O", "4b", 0, 0.5, 0.1645]], "relaxed_in": "r²SCAN", "before_relaxation": {"source": "a calculated one from the Alexandria database", "space_group": "I4mm", "cell": {"a": 4.365, "c": 14.777}, "sites": [["Cs", "2a", 0, 0, 0], ["K", "2a", 0, 0, 0.2943], ["Np", "2a", 0, 0, 0.6633], ["O", "2a", 0, 0, 0.533], ["O", "2a", 0, 0, 0.7939], ["O", "4b", 0, 0.5, 0.1651]]}}, "values": {"formation_energy_eV_per_atom": -2.696, "energy_above_hull_meV_per_atom": 15, "cohesive_energy_eV_per_atom": 5.16, "band_gap_eV": 1.66, "gap_is_direct": true, "least_direct_gap_eV": 1.66, "density_g_per_cm3": 5.75, "volume_Å3_per_atom": 19.53, "magnetic_order": "antiferromagnetic", "kind_of_order_is_decided_in_this_method": true, "net_moment_μB_per_formula_unit": 0.0, "formation_energy_with_spin_orbit_eV_per_atom": -2.729, "band_gap_with_spin_orbit_eV": 1.13, "dimensions_of_bonding": 3, "is_polar": true, "nearest_neighbours_Å": {"Np–O": 1.9, "K–O": 2.87, "Cs–O": 2.99}, "neighbours": {"Cs": "9 O (1 at 2.99, 4 at 3.10 and 4 at 3.23 Å)", "K": "9 O (4 at 2.87, 4 at 3.07 and 1 at 3.45 Å)", "Np": "6 O (2 at 1.90 and 4 at 2.17 Å, the nearest two 180° apart) [NpO₆ octahedron, uneven bonds]", "O1": "1 Np at 1.90 Å, 4 Cs at 3.10 Å and 1 K at 3.45 Å", "O2": "1 Np at 1.90 Å, 1 Cs at 2.99 Å and 4 K at 3.07 Å", "O3": "2 Np at 2.17 Å (179° apart), 2 K at 2.87 Å and 2 Cs at 3.23 Å"}, "shortest_distances_of_other_pairs_Å": {"K–Np": 3.61, "Cs–Np": 3.87}, "lowest_mixture_of_other_formulas": [{"formula": "Cs2NpO4", "space_group": "I4/mmm", "share_of_atoms": 0.5, "formation_energy_eV_per_atom": -2.701, "structure_is_from": "the Materials Project"}, {"formula": "K2NpO4", "space_group": "I4/mmm", "share_of_atoms": 0.5, "formation_energy_eV_per_atom": -2.722, "structure_is_from": "the Materials Project"}], "energy_above_that_mixture_meV_per_atom": 15}, "notes_on_the_results": {"notes": ["Through its 6 O, Np shares corners with 4 Np (Np–O–Np 179°). That count leaves out Cs and K."]}, "run_times": {"relaxation_and_ground_state": ["The learned potential PET-OMat, first guess at the structure, which DFT may not use (7 atoms): 9 s on 4 vCPUs (AMD EPYC).", "r²SCAN single point, 10 runs: from 7 s (7 atoms, 75 k-points, light settings) to 37 s (7 atoms, 288 k-points, spin-polarised) on 4 vCPUs, summing to 3.1 min.", "r²SCAN single point, 4 runs (14 atoms, spin-polarised): from 5 s (32 k-points, light settings) to 15 s (144 k-points) on 16 vCPUs (AMD EPYC), summing to 41 s.", "r²SCAN relaxation (7 atoms, 64 k-points, spin-polarised, 6 steps): 40 s on 4 vCPUs (AMD EPYC).", "r²SCAN single point with band energies, 2 runs (14 atoms, 144 k-points, spin-polarised): 20 s (bands at 24 k-points) and 47 s (bands at 63 k-points) on 16 vCPUs.", "r²SCAN single point with band energies (14 atoms, 24 k-points, bands at 11 k-points, spin-polarised): 32 s on 4 vCPUs (AMD EPYC).", "r²SCAN+SOC single point with band energies, 2 runs (14 atoms, 24 k-points): 30 s (bands at 11 k-points) and 5.3 min (with a search for the band edges over many further k-points) on 16 vCPUs.", "Together these used 2.3 vCPU-hours."]}}